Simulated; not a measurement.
{"formula": "SrNi2Al9", "space_group": "P6/mmm", "property": "electron–phonon coupling and superconductivity", "method": {"name": "Harmonic phonons and their coupling to the electrons by linear response in r²SCAN, without spin–orbit coupling, and then the isotropic Eliashberg equations, with an assumed μ* of 0.13, the conventional value (arXiv:cond-mat/9604124), which we take at the phonons' root mean square energy", "program": "dft", "known_error": "In our tests on 39 superconductors it gave 0.3 to 5.5 times the measured transition temperature, and typically 1.3 times, on 20 its λ was typically 1.5 times the value inferred from experiment, and a few metals that hardly superconduct, or don't, got transitions of up to 12 K."}, "notes": ["The mesh of phonons stands for a supercell 12 Å wide. The electrons' smearing of 0.4 eV, with which the phonons were calculated, can hide a weak charge-density wave. For the sums over the Fermi surface, the phonons and their coupling were interpolated onto a much denser mesh.", "With an eighth of the points on the mesh for the Fermi surface, λ comes out within 1%. The full mesh's density of states is within 3% of the converged one. The phonons' own mesh wasn't refined. At q = (0, 0, 0.5) and q = (0.5, 0, 0.5) in the reciprocal axes of the cell that is given, where a distortion would double the primitive cell, the phonons are merely interpolated, so an instability there could be missed.", "A transition temperature of zero means that none was found down to 0.1 K."], "values": {"electron_phonon_coupling_lambda": 0.34, "lambda_by_the_element_that_moves": {"Sr": 0.06, "Ni": 0.05, "Al": 0.22}, "three_lowest_branches_share_of_lambda_percent": 22, "most_strongly_coupled_share_of_the_zone_that_gives_half_of_lambda_percent": 38, "superconducting_temperature_K": 0.0, "superconducting_temperature_at_other_mu_star_K": {"0.10": 0.24, "0.16": 0}, "superconducting_temperature_anisotropic_K": 0.0, "sommerfeld_coefficient_with_phonon_enhancement_mJ_per_K2_per_mol_of_formula_units": 11, "states_of_both_spins_at_fermi_level_per_eV_per_atom": 0.29, "plasma_energy_eV": 4.2, "root_mean_square_fermi_speed_1e6_m_per_s": 0.64, "coupling_weighted_logarithmic_mean_phonon_energy_meV": 19, "coupling_weighted_root_mean_square_phonon_energy_meV": 25, "lambda_times_mean_square_phonon_energy_meV2": 210, "phonon_energy_below_which_half_of_lambda_lies_meV": 22, "highest_phonon_energy_meV": 58}, "structure": {"cell": {"a": 7.873, "c": 3.911}, "sites": [["Sr", "1a", 0, 0, 0], ["Ni", "2c", "1/3", "2/3", 0], ["Al", "3f", 0.5, 0, 0], ["Al", "6m", 0.2128, 0.4256, 0.5]], "relaxed_in": "r²SCAN", "starting_structure": "a calculated one from the Materials Project"}, "ground_state": {"method": "r²SCAN", "program": "dft", "energy_above_hull_meV_per_atom": 0, "magnetic_order": "none"}, "run_times": {"this_property": ["r²SCAN single point, 2 runs (12 atoms): 5 s (54 k-points) and 10 s (637 k-points) on 4 vCPUs (AMD EPYC).", "r²SCAN relaxation (12 atoms, 250 k-points, 3 steps): 6 s on 16 vCPUs (AMD EPYC).", "r²SCAN DFPT electron–phonon coupling with its ground state, Boltzmann resistivity and Eliashberg equations (12 atoms, 324 k-points, 12-point q-mesh, 6,144-point fine k- and q-mesh): 16 min on 60 vCPUs (Intel Xeon).", "Together these used 16 vCPU-hours."]}}